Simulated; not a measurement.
{"formula": "Cs2Mn3ScF12", "space_group": "R-3m", "property": "magnetic ground state among collinear orders", "method": {"name": "r²SCAN+U (U = 1.7 eV on Mn)", "program": "dft", "known_error": "On oxides and halides with a U in our tests, it told rightly whether a magnet has a net moment or is an antiferromagnet in 158 of 184, missed measured ordered moments by 0.3 μB on average, and gave an order to 10 of 11 that really have none. Its competing phases and elements may have used any of our builds. Put on one zero, their energies agreed within 0.13 meV per atom in nine of ten, but about one magnetic run in fifty ended in another state."}, "notes": ["The moments are spins alone, and a site's is that within a sphere whose radius is about 0.4 of its atom's shortest bond.", "A label such as F2 counts that element's sites, in the structure's order."], "caution": "Some of these results are doubtful; see the notes after them.", "values": {"magnetic_order": "ferromagnetic", "kind_of_order_is_decided_in_this_method": false, "net_moment_μB_per_formula_unit": 14.0, "magnetisation_T": 0.53, "site_moments_μB": {"Mn": 3.95, "F2": 0.03}, "list_of_orders": [{"order": "spins opposed in none of the Mn–Mn pairs at 3.74 Å and all at 6.71 Å", "energy_meV_per_magnetic_atom": -0.2}, {"order": "parallel spins", "energy_meV_per_magnetic_atom": 0}, {"order": "spins opposed in 1/3 of the Mn–Mn pairs at 3.74 Å and 1/6 at 6.71 Å", "energy_meV_per_magnetic_atom": 30}, {"order": "spins opposed in 1/3 of the Mn–Mn pairs at 3.74 Å and 1/3 at 6.71 Å", "energy_meV_per_magnetic_atom": 30}]}, "structure": {"cell": {"a": 7.477, "c": 19.048}, "sites": [["Cs", "6c", 0, 0, 0.38], ["Mn", "9d", 0.5, 0, 0.5], ["Sc", "3a", 0, 0, 0], ["F", "18h", 0.1282, 0.8718, 0.1871], ["F", "18h", 0.1297, 0.8703, 0.9416]], "relaxed_in": "r²SCAN+U (U = 1.7 eV on Mn)", "starting_structure": "a calculated one from the Alexandria database"}, "ground_state": {"method": "r²SCAN+U", "program": "dft", "energy_above_hull_meV_per_atom": 0}, "notes_on_the_results": {"notes": ["By their coarse meshes of k-points, the list's energies can be several meV off.", "The magnetic order is undecided, since the lowest states are too close to rank with confidence. One of them has opposed spins and no net moment, and the values are for another.", "No state is clearly lower than this one, of those found from eight collinear starts. The list's distances and energies, per Mn, are from rougher runs with fewer k-points, on the structure relaxed from parallel spins. With the full k-points, and relaxed only where that promised a gain, the best other state lies 0.2 meV per Mn lower. That is so slight that parallel spins are shown by convention. The list leaves out further states, from +75 up.", "The electrons with a U may settle in several states, and this is the lowest that a search found in this cell.", "It is a half-metal, with its gap in the minority spin.", "The crystal comes out as a metal with its U, which suits insulators: a U favours moments, and an order of charges or orbitals that would open a gap can be missed."]}}